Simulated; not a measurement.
{"formula": "Sr2LaRh4Sb3", "space_group": "P-4m2", "property": "plasma frequency and Fermi velocity", "method": {"name": "r²SCAN", "program": "The DFT code and BoltzTraP2 26.3.1", "known_error": "In our tests on 28 metals, its plasma frequencies missed the measured ones by 13% in the median and were mostly too high, most of all in the magnets Fe and FeSn, at 1.7 and 2.6 times the measured."}, "notes": ["BoltzTraP2 interpolated the bands from 98 irreducible k-points. The sums over the Fermi surface are at 300 K, without spin–orbit coupling. The plasma frequency is Drude's, unscreened. All electrons are taken to have one mean free path λ, which isn't calculated. Correlations that make electrons heavier are left out.", "These are the figures of the magnetic order that is given, and can change much with that order."], "caution": "The crystal's structure or ground state is in some doubt; see the notes after the results.", "values": {"plasma_frequency_eV": 2.57, "rms_fermi_velocity_1e5_m_per_s": 3.66, "resistivity_times_mean_free_path_1e-16_ohm_m2": 29.0, "lowest_plasma_frequency_eV": 1.79, "highest_plasma_frequency_eV": 2.88, "resistivity_times_mean_free_path_along_best_axis_1e-16_ohm_m2": 23.3, "resistivity_times_mean_free_path_along_worst_axis_1e-16_ohm_m2": 56.3, "spin_polarisation_of_current_percent": 31}, "structure": {"cell": {"a": 4.592, "c": 11.031}, "sites": [["Sr", "2g", 0, 0.5, 0.2719], ["La", "1a", 0, 0, 0], ["Rh", "1c", 0.5, 0.5, 0.5], ["Rh", "1d", 0, 0, 0.5], ["Rh", "2g", 0, 0.5, 0.8578], ["Sb", "1b", 0.5, 0.5, 0], ["Sb", "2g", 0, 0.5, 0.6231]], "relaxed_in": "r²SCAN", "starting_structure": "a calculated one from the Alexandria database"}, "ground_state": {"method": "r²SCAN", "program": "dft", "energy_above_hull_meV_per_atom": 36, "magnetic_order": "ferromagnetic", "kind_of_order_is_decided_in_this_method": false}, "notes_on_the_results": {"notes": ["The plasma frequency is 2.88 eV in the ab plane and 1.79 along c, with a root mean square of 2.57.", "The resistivity times λ is 23.3 × 10⁻¹⁶ Ω m² in the ab plane and 56.3 along c, with a harmonic mean of 29.0.", "The mean plasma frequency is 2.08 eV for the majority spin and 1.51 eV for the minority spin, which add in squares. In these sums the two spins have 0.25 and 0.19 states per eV and atom, with root-mean-square velocities of 3.95 and 3.25 × 10⁵ m/s. With one relaxation time, the current's spin polarisation is 31%, in favour of the majority spin.", "The remaining notes are on the crystal's structure and ground state.", "The magnetic order is undecided, since the lowest states are too close to rank with confidence. DFT often gives a metal weak moments that the real one lacks, so this one's may not be real."]}, "run_times": {"this_property": ["r²SCAN single point with band energies, 3 runs (10 atoms, 512 k-points, spin-polarised): from 22 s (bands at 98 k-points) to 60 s (bands at 320 k-points) on 16 vCPUs (AMD EPYC), summing to 1.9 min.", "BoltzTraP2, band interpolation and Boltzmann transport, 2 runs (10 atoms, 14 bands): 4 s (40 irreducible k-points) and 4 s (98 irreducible k-points) on 4 vCPUs (AMD EPYC).", "Together these used 31 vCPU-minutes."]}}